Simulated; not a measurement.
{"material": "Re(0001) on ZrN(110) (rock salt structure)", "family": "metal films on conducting carbides and nitrides", "design": {"metal": "Re(0001)", "substrate": "ZrN(110)"}, "interface": "Re(0001) on ZrN(110) (rock salt structure)", "metal_structure": "hcp", "model": "A clean film on a clean face, at 0 K. It is strained to a common cell with at least six of its atoms to a layer, and never to a smaller one or a multiple of that, even where the two lattices match, so it usually meets the face at many different sites. The work of adhesion is the work to part them, or twice the metal's surface energy if that is less. The contact angle follows from it by the Young–Dupré equation.", "method": "r²SCAN+rVV10 with PAW at 450 eV, in the DFT code. The learned potential PET-MAD searched for the face's reconstruction and the film's placing, and DFT relaxed the lowest that it found, with the ceramic's lower half held and the film's outer layers rigid. There is no dipole correction. Each material's crystal and surface energy, and an insulator's band edges, were calculated once beforehand, and aren't among this design's timed runs.", "check_against_measurements": {"summary": "The work of adhesion was compared with published wetting, mostly read at second hand (Samsonov 1980, Xiao 1996, Nicholas 1998, Frage 2002, and others). Nearly all is of liquid drops, whose works were divided by 0.78, the median ratio of the liquids' measured tensions to the calculated surface energies. Only six pairs on these crystals were scored, too few for a verdict. Changes between Ag, Cu, Co and Ni on TiN were 0.89 J/m² off, against 1.68 for predicting none. The one change of substrate was 2.7 J/m² off, against a single doubtful angle for Co on ZrN, so the least change is supported only for a change of metal. On TiN and TiC, Ag, Cu, Co and Sn came out 0.5 to 1.2 J/m² too high. Pairs that reacted in the laboratory or were disputed were left out, though some are allowed here, such as Co on TiC. The angle was not scored, and the height is unchecked. Those six are all on the rock salt structure. Two that were found later, Cu on Mo₂C and Ag on Ti₂SnC, were missed by 0.1 and 0.2 J/m². The second was calculated to wet fully, so its value is just twice silver's surface energy. The other structures are unchecked, as are films of Sb, Bi and compounds.", "properties": {"work of adhesion": {"bar": "missed, with an error in a change of 1.30 J/m² where at most 0.45 was allowed, on 4 independent changes where 8 were needed", "least_change_taken_as_resolved": "1.5 J/m²"}}}, "work_of_adhesion_J_per_m2": 4.0, "work_to_part_J_per_m2": 4.0, "work_to_part_before_sides_relax_J_per_m2": 5.45, "work_to_part_by_PET_MAD_J_per_m2": 3.85, "given_back_as_sides_relax_J_per_m2": {"film": 1.3, "ceramic": 0.15}, "contact_angle_degrees": 76, "metal_surface_energy_J_per_m2": 3.21, "ceramic_surface_energy_mean_of_both_faces_J_per_m2": 3.06, "first_layer_above_highest_ceramic_atom_angstrom": 2.15, "first_layer_to_nearest_ceramic_atom": {"Re–Zr": {"least_angstrom": 2.64, "mean_angstrom": 2.9, "film_atoms": 14, "film_atoms_near_the_least": 7, "near_means_within_angstrom": 0.35}, "Re–N": {"least_angstrom": 2.04, "mean_angstrom": 2.87, "film_atoms": 14, "film_atoms_near_the_least": 7, "near_means_within_angstrom": 0.35}}, "in_the_top_angstrom_of_a_cell_of_the_bare_face": "1 N and 1 Zr", "area_angstrom2": 88.9, "film_principal_strains": [0.0079, -0.0399], "angle_as_laid_between_film_shortest_in_plane_bond_and_face_shortest_repeat_degrees": 0.0, "k_mesh": [6, 2, 1], "structure_relaxed_by_PET_MAD": {"cell_angstrom": [[0.0, 4.577, 0.0], [-19.419, 0.0, 0.0], [0.0, 0.0, 28.131]], "elements": ["Zr", "Zr", "Zr", "Zr", "Zr", "Zr", "N", "N", "N", "N", "N", "N", "Zr", "Zr", "Zr", "Zr", "Zr", "Zr", "N", "N", "N", "N", "N", "N", "Zr", "Zr", "Zr", "Zr", "Zr", "Zr", "N", "N", "N", "N", "N", "N", "Zr", "Zr", "Zr", "Zr", "Zr", "Zr", "N", "N", "N", "N", "N", "N", "Zr", "Zr", "Zr", "Zr", "Zr", "Zr", "N", "N", "N", "N", "N", "N", "Zr", "Zr", "Zr", "Zr", "Zr", "Zr", "N", "N", "N", "N", "N", "N", "Re", "Re", "Re", "Re", "Re", "Re", "Re", "Re", "Re", "Re", "Re", "Re", "Re", "Re", "Re", "Re", "Re", "Re", "Re", "Re", "Re", "Re", "Re", "Re", "Re", "Re", "Re", "Re", "Re", "Re", "Re", "Re", "Re", "Re", "Re", "Re", "Re", "Re", "Re", "Re", "Re", "Re", "Re", "Re", "Re", "Re", "Re", "Re", "Re", "Re", "Re", "Re", "Re", "Re", "Re", "Re"], "positions_angstrom": [[-14.563, 2.29, 5.529], [-11.327, 2.29, 5.529], [-8.09, 2.29, 5.529], [-4.854, 2.29, 5.529], [-1.617, 2.29, 5.529], [-17.8, 2.29, 5.529], [-14.564, 0.0, 5.5], [-11.327, 0.0, 5.5], [-8.091, 0.0, 5.5], [-4.854, 0.0, 5.5], [-1.617, 0.0, 5.5], [-17.8, 0.0, 5.5], [-16.182, 0.001, 6.931], [-12.945, 0.001, 6.931], [-9.708, 0.001, 6.931], [-6.472, 0.001, 6.931], [-3.235, 0.001, 6.931], [-19.418, 0.001, 6.931], [-16.182, 2.29, 6.994], [-12.945, 2.29, 6.994], [-9.709, 2.29, 6.994], [-6.472, 2.29, 6.994], [-3.236, 2.29, 6.994], [-19.418, 2.29, 6.994], [-14.564, 2.289, 8.634], [-11.328, 2.289, 8.634], [-8.091, 2.289, 8.634], [-4.855, 2.289, 8.634], [-1.618, 2.289, 8.634], [-17.801, 2.289, 8.634], [-14.564, 0.0, 8.634], [-11.328, 0.0, 8.634], [-8.091, 0.0, 8.634], [-4.855, 0.0, 8.634], [-1.618, 0.0, 8.634], [-17.801, 0.0, 8.634], [-16.193, 0.005, 10.28], [-12.942, 0.005, 10.28], [-9.709, 0.002, 10.264], [-6.473, -0.001, 10.242], [-3.243, -0.0, 10.242], [-0.008, 0.002, 10.265], [-16.183, 2.292, 10.317], [-12.946, 2.292, 10.317], [-9.718, 2.29, 10.302], [-6.468, 2.287, 10.252], [-3.243, 2.287, 10.253], [0.006, 2.29, 10.301], [-14.568, 2.296, 11.923], [-11.277, 2.294, 11.942], [-8.034, 2.286, 11.893], [-4.861, 2.282, 11.882], [-1.688, 2.287, 11.895], [-17.861, 2.294, 11.942], [-14.567, 0.006, 11.926], [-11.301, 0.004, 11.938], [-8.067, -0.003, 11.925], [-4.858, -0.007, 11.915], [-1.649, -0.003, 11.924], [-17.832, 0.004, 11.937], [-16.198, 0.01, 13.51], [-12.943, 0.01, 13.509], [-9.677, 0.002, 13.532], [-6.458, -0.013, 13.548], [-3.257, -0.012, 13.548], [-19.458, 0.002, 13.53], [-16.168, 2.3, 13.514], [-12.97, 2.298, 13.516], [-9.614, 2.29, 13.392], [-6.424, 2.279, 13.389], [-3.29, 2.28, 13.388], [-19.513, 2.291, 13.39], [-1.945, 0.003, 16.018], [-0.599, 2.302, 15.408], [-4.861, -0.01, 15.975], [-3.43, 2.27, 15.489], [-7.781, 0.003, 16.015], [-6.302, 2.267, 15.489], [-10.572, 0.019, 16.086], [-9.134, 2.299, 15.415], [-13.254, 0.022, 16.135], [-11.91, 2.311, 15.378], [-15.9, 0.024, 16.136], [-14.576, 2.303, 15.059], [-18.578, 0.018, 16.088], [-17.244, 2.312, 15.376], [-3.482, 0.068, 18.259], [-2.07, 2.349, 17.798], [-6.249, 0.068, 18.258], [-4.866, 2.357, 17.794], [-9.024, 0.056, 18.295], [-7.661, 2.349, 17.801], [-11.808, 0.043, 18.33], [-10.43, 2.337, 17.775], [-14.574, 0.032, 18.346], [-13.194, 2.323, 17.708], [-17.34, 0.042, 18.33], [-15.957, 2.324, 17.704], [-0.707, 0.054, 18.297], [-18.721, 2.338, 17.768], [-2.092, -0.696, 20.406], [-0.705, 1.592, 20.406], [-4.866, -0.696, 20.406], [-3.479, 1.592, 20.406], [-7.64, -0.696, 20.406], [-6.253, 1.592, 20.406], [-10.414, -0.696, 20.406], [-9.028, 1.592, 20.406], [-13.189, -0.696, 20.406], [-11.802, 1.592, 20.406], [-15.963, -0.696, 20.406], [-14.576, 1.592, 20.406], [-18.737, -0.696, 20.406], [-17.35, 1.592, 20.406], [-3.479, 0.066, 22.631], [-2.092, 2.355, 22.631], [-6.253, 0.066, 22.631], [-4.866, 2.355, 22.631], [-9.027, 0.066, 22.631], [-7.64, 2.355, 22.631], [-11.802, 0.066, 22.631], [-10.414, 2.355, 22.631], [-14.576, 0.066, 22.631], [-13.189, 2.355, 22.631], [-17.35, 0.066, 22.631], [-15.963, 2.355, 22.631], [-0.705, 0.066, 22.631], [-18.737, 2.355, 22.631]]}, "structure_relaxed_by_DFT": {"cell_angstrom": [[0.0, 4.577, 0.0], [-19.419, 0.0, 0.0], [0.0, 0.0, 28.131]], "elements": ["Zr", "Zr", "Zr", "Zr", "Zr", "Zr", "N", "N", "N", "N", "N", "N", "Zr", "Zr", "Zr", "Zr", "Zr", "Zr", "N", "N", "N", "N", "N", "N", "Zr", "Zr", "Zr", "Zr", "Zr", "Zr", "N", "N", "N", "N", "N", "N", "Zr", "Zr", "Zr", "Zr", "Zr", "Zr", "N", "N", "N", "N", "N", "N", "Zr", "Zr", "Zr", "Zr", "Zr", "Zr", "N", "N", "N", "N", "N", "N", "Zr", "Zr", "Zr", "Zr", "Zr", "Zr", "N", "N", "N", "N", "N", "N", "Re", "Re", "Re", "Re", "Re", "Re", "Re", "Re", "Re", "Re", "Re", "Re", "Re", "Re", "Re", "Re", "Re", "Re", "Re", "Re", "Re", "Re", "Re", "Re", "Re", "Re", "Re", "Re", "Re", "Re", "Re", "Re", "Re", "Re", "Re", "Re", "Re", "Re", "Re", "Re", "Re", "Re", "Re", "Re", "Re", "Re", "Re", "Re", "Re", "Re", "Re", "Re", "Re", "Re", "Re", "Re"], "positions_angstrom": [[-14.563, 2.29, 5.529], [-11.327, 2.29, 5.529], [-8.09, 2.29, 5.529], [-4.854, 2.29, 5.529], [-1.617, 2.29, 5.529], [-17.8, 2.29, 5.529], [-14.564, 0.0, 5.5], [-11.327, 0.0, 5.5], [-8.091, 0.0, 5.5], [-4.854, 0.0, 5.5], [-1.617, 0.0, 5.5], [-17.8, 0.0, 5.5], [-16.182, 0.001, 6.931], [-12.945, 0.001, 6.931], [-9.708, 0.001, 6.931], [-6.472, 0.001, 6.931], [-3.235, 0.001, 6.931], [-19.418, 0.001, 6.931], [-16.182, 2.29, 6.994], [-12.945, 2.29, 6.994], [-9.709, 2.29, 6.994], [-6.472, 2.29, 6.994], [-3.236, 2.29, 6.994], [-19.418, 2.29, 6.994], [-14.564, 2.289, 8.634], [-11.328, 2.289, 8.634], [-8.091, 2.289, 8.634], [-4.855, 2.289, 8.634], [-1.618, 2.289, 8.634], [-17.801, 2.289, 8.634], [-14.564, 0.0, 8.634], [-11.328, 0.0, 8.634], [-8.091, 0.0, 8.634], [-4.855, 0.0, 8.634], [-1.618, 0.0, 8.634], [-17.801, 0.0, 8.634], [-16.19, -0.0, 10.27], [-12.939, -0.0, 10.27], [-9.705, -0.0, 10.26], [-6.472, -0.002, 10.261], [-3.239, -0.002, 10.261], [-0.005, -0.0, 10.26], [-16.179, 2.289, 10.286], [-12.95, 2.289, 10.286], [-9.713, 2.288, 10.281], [-6.459, 2.286, 10.247], [-3.251, 2.286, 10.248], [0.003, 2.288, 10.281], [-14.565, 2.288, 11.904], [-11.29, 2.288, 11.931], [-8.029, 2.286, 11.888], [-4.856, 2.283, 11.905], [-1.682, 2.286, 11.888], [-17.84, 2.288, 11.931], [-14.564, 0.0, 11.866], [-11.297, 0.002, 11.896], [-8.061, -0.002, 11.896], [-4.855, -0.005, 11.91], [-1.649, -0.002, 11.895], [-17.832, 0.002, 11.895], [-16.189, 0.003, 13.455], [-12.941, 0.003, 13.456], [-9.663, -0.0, 13.465], [-6.455, -0.01, 13.525], [-3.256, -0.01, 13.525], [-19.467, 0.0, 13.463], [-16.18, 2.293, 13.488], [-12.952, 2.293, 13.489], [-9.63, 2.289, 13.355], [-6.433, 2.284, 13.396], [-3.278, 2.284, 13.396], [-19.499, 2.289, 13.355], [-1.89, -0.007, 15.95], [-0.631, 2.293, 15.319], [-4.859, -0.004, 15.918], [-3.409, 2.273, 15.534], [-7.828, -0.007, 15.949], [-6.31, 2.273, 15.534], [-10.624, 0.008, 16.002], [-9.09, 2.293, 15.323], [-13.259, 0.01, 16.081], [-11.908, 2.306, 15.372], [-15.883, 0.011, 16.081], [-14.568, 2.258, 14.974], [-18.516, 0.009, 16.002], [-17.23, 2.306, 15.371], [-3.46, 0.05, 18.152], [-2.05, 2.305, 17.834], [-6.261, 0.05, 18.151], [-4.86, 2.318, 17.815], [-9.041, 0.04, 18.192], [-7.671, 2.305, 17.834], [-11.801, 0.026, 18.249], [-10.433, 2.294, 17.738], [-14.57, 0.006, 18.274], [-13.201, 2.289, 17.668], [-17.34, 0.026, 18.25], [-15.94, 2.289, 17.668], [-0.68, 0.04, 18.193], [-18.708, 2.294, 17.735], [-2.087, -0.724, 20.315], [-0.7, 1.565, 20.315], [-4.861, -0.724, 20.315], [-3.474, 1.565, 20.315], [-7.636, -0.724, 20.315], [-6.248, 1.565, 20.315], [-10.41, -0.724, 20.315], [-9.023, 1.565, 20.315], [-13.184, -0.724, 20.315], [-11.797, 1.565, 20.315], [-15.958, -0.724, 20.315], [-14.571, 1.565, 20.315], [-18.732, -0.724, 20.315], [-17.345, 1.565, 20.315], [-3.474, 0.039, 22.54], [-2.087, 2.328, 22.54], [-6.248, 0.039, 22.54], [-4.861, 2.328, 22.54], [-9.022, 0.039, 22.54], [-7.635, 2.328, 22.54], [-11.797, 0.039, 22.54], [-10.41, 2.328, 22.54], [-14.571, 0.039, 22.54], [-13.184, 2.328, 22.54], [-17.345, 0.039, 22.54], [-15.958, 2.328, 22.54], [-0.7, 0.039, 22.54], [-18.732, 2.328, 22.54]]}, "run_times": ["search of a film's placings with PET-MAD (128 atoms): 100 s on 16 vCPUs (Intel Xeon).", "r²SCAN+rVV10 relaxation of a slab, 6 runs (56 to 128 atoms): 43 to 2,336 s each on 16 vCPUs (AMD EPYC, Intel Xeon)."]}